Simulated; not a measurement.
{"series": "HfO2 with 2 Ti on cation sites, in a cell of 32 formula units, as a (111) film", "what_changes": "the strain", "about": "These values are gathered from the members' own records, and the series may have further members that aren't given here. A pair of members is compared in the methods that have both. The methods disagree on it if two put it in opposite orders, each by more than any stated margin, and it's otherwise too close to tell if one is within that margin. Signs are counted likewise. A percentage is null where the mean size is within the margin. Agreement between methods doesn't show that they're right.", "quantities": [{"quantity": "the monoclinic (P2₁/c) phase's energy over that of the polar phase in the film's named orientation, in meV per formula unit"}, {"quantity": "the tetragonal (P4₂/nmc) phase's energy over that of the polar phase in the film's named orientation, in meV per formula unit"}, {"quantity": "the best-oriented polar phase's energy over that of the polar phase in the film's named orientation, in meV per formula unit"}, {"quantity": "the polar phase's gap, in eV", "methods_and_checks": ["DFT, from structures that the learned potential PET-MAD proposed. Each semilocal functional has its own relaxations, and any other method is a single point on those of r²SCAN+rVV10. A film is a bulk cell, strained from its own composition's stress-free polar phase. The gap counts a defect's level. The nearest checks against measurements follow. The HSE06 gap, against a film of Hf0.5Zr0.5O2: 6% too high on 1 value (mark 10%). This met our marks."], "agreement": {"margin": 0.03, "all methods": {"on_each_pair's_order": {"agree": 5, "too_close_to_tell": 15}}}}, {"quantity": "the barrier to uniform reversal by the tetragonal structure, in meV per formula unit"}, {"quantity": "the barrier to uniform reversal across the cation planes, in meV per formula unit"}, {"quantity": "the barrier on the lowest free path found, in meV per formula unit"}, {"quantity": "the polarisation that reverses by the tetragonal structure, in μC/cm²", "methods_and_checks": ["DFT, from structures that the learned potential PET-MAD proposed. Each semilocal functional has its own relaxations, and any other method is a single point on those of r²SCAN+rVV10. A film is a bulk cell, strained from its own composition's stress-free polar phase. The nearest checks against measurements follow, for r²SCAN+rVV10. The polarisation by the tetragonal route, against spontaneous ones inferred from Y-doped HfO2 films: 12% off on 3 values (mark 20%). This met our marks. That polarisation, against √3 times the remanent one of (111) HfO2 films with Ce, Y or Zr: 2.1 times as large on 5 values (mark 20%); the changes are 46% off; 2 of 2 go the right way. This missed our marks. A remanent value counts only the part of a film that is polar and switches."], "agreement": {"margin": 0.3, "all methods": {"on_each_pair's_order": {"agree": 21, "disagree": 0}}}}, {"quantity": "the polarisation that reverses across the cation planes, in μC/cm²", "methods_and_checks": ["DFT, from structures that the learned potential PET-MAD proposed. Each semilocal functional has its own relaxations, and any other method is a single point on those of r²SCAN+rVV10. A film is a bulk cell, strained from its own composition's stress-free polar phase. The nearest checks against measurements follow, for r²SCAN+rVV10. The polarisation by the tetragonal route, against spontaneous ones inferred from Y-doped HfO2 films: 12% off on 3 values (mark 20%). This met our marks. That polarisation, against √3 times the remanent one of (111) HfO2 films with Ce, Y or Zr: 2.1 times as large on 5 values (mark 20%); the changes are 46% off; 2 of 2 go the right way. This missed our marks. A remanent value counts only the part of a film that is polar and switches."], "agreement": {"margin": 0.3, "all methods": {"on_each_pair's_order": {"agree": 21, "disagree": 0}}}}]}